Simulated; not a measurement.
{"formula": "Y2RhSnSi", "space_group": "C2/m", "property": "Bader charges", "method": {"name": "r²SCAN, with Bader's analysis of the density", "program": "our DFT code", "known_error": "In our tests on over 100 crystals, our DFT code's and VASP's mean charges of an element differed by 0.01 e in the median, and by about 0.3 e at most, in perchlorates, where our DFT code's match a calculation with all the electrons."}, "notes": ["Sites are numbered by element in the order of the structure's list, and are given only where an element's atoms differ by 0.05 e or more.", "A Bader charge is not an oxidation state: in a salt it's usually smaller, and in an alloy it also counts how the atoms share the space.", "Our own script averages the atoms' charges, and gives any maximum of the density on a bond between two like atoms of a non-metal or metalloid to those atoms.", "Electrons between the atoms, as in an electride, count as an atom's unless the density has a maximum there.", "The values leave out spin–orbit coupling."], "values": {"mean_charges_e": {"Y": 1.61, "Rh": -1.27, "Sn": -1.52, "Si": -0.43}, "charges_of_unlike_sites_e": {"Y1": 1.65, "Y2": 1.57}, "mean_basin_volumes_Å3": {"Y": 16.5, "Rh": 22.7, "Sn": 34.5, "Si": 18.7}}, "structure": {"cell": {"a": 10.904, "b": 4.283, "c": 10.617, "beta": 118.57}, "sites": [["Y", "4i", -0.0008, 0, 0.1585], ["Y", "4i", 0.1853, 0, 0.6214], ["Rh", "4i", 0.2663, 0, 0.1099], ["Sn", "4i", 0.4753, 0, 0.6278], ["Si", "4i", 0.3515, 0, 0.9321]], "relaxed_in": "r²SCAN", "starting_structure": "a calculated one from the Open Quantum Materials Database"}, "ground_state": {"method": "r²SCAN", "program": "our DFT code", "energy_above_hull_meV_per_atom": 45, "magnetic_order": "none"}, "run_times": {"this_property": ["Our DFT code, r²SCAN single point with Bader charges (10 atoms, 480 k-points): 19 s on 16 vCPUs (AMD EPYC)."]}}